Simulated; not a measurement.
{"material": "amorphous SiO₂/largely crystalline HfO₂ with an oxide layer of 50% Nb and 50% Tm, at 10.9×10¹⁴ cations/cm²", "family": "thinner and thicker dipole layers between amorphous silica and largely crystalline hafnia", "design": {"dopant": "Nb", "codopant": "Tm", "share": 50, "cations": 12}, "added_cations_1e14_per_cm2": {"Nb": 5.44, "Tm": 5.44}, "method": "Learned potentials made this structure. NEP89 quenched the two films, and PET-MAD relaxed them, and then, with every mass set to 25 u, melted the middle of the stack at 5000 K, held it at 3200 K for 4.5 ps, cooled it to 1400 K in 9 ps and then to 100 K, and relaxed it. r²SCAN in our DFT code at 500 eV (PAW, Γ point, dipole correction) then relaxed it for up to 12 steps, towards 0.12 eV/Å. Atoms tagged 0 stayed where the potentials put them, and those tagged 2 moved as one body. The undoped stacks' and crystalline oxides' values were calculated beforehand in our DFT code, with the same PAW files. A threshold shift is the vacuum step of a blank, which is the same stack with a layer of HfO₂, less this stack's. The learned potential is poor for open 4f shells, so it melted Lu in place of Tm, and only the DFT relaxation tells the two apart. There Tm is trivalent, with its 4f electrons held in the core, so their levels are left out of the gap. The blank's layer has as many cations as this one. What HSE06 adds to the blank is taken from a blank with eight. No cell was tested for whether bonds still join the silica to the hafnia.", "check_against_measurements": "At this dose the method failed its check. With La, Al and Y, mean shifts from the blank were 0.37 V off, where predicting no shift gives 0.29, though the three came out in the measured order. From the stack with no layer, which wasn't the check's zero, they were 0.20 V off. The measured values were interpolated or scaled from other doses, and the other elements and quantities are unchecked at this one. No measured shift was compared for Nb. No measured shift was compared for Tm.", "limits": "There is no silicon channel, gate metal or fixed charge, and the layer was put at the interface by hand. The potentials have no explicit long-range electrostatics. PET-MAD's energies favour large dipoles more than r²SCAN's do, so it probably exaggerates differences between layers. The slab's free faces can set its gap. The melt's height is fixed by an assumed volume for each oxide, which the added thickness mostly repeats.", "note": "This is one small glass. Its step scatters from glass to glass by 0.6 to 1.2 V, depending on the layer, so only the mean of many is a prediction. A state's shares are as our DFT code divides it among the atoms, and another division would give other shares.", "caution": "Some of these results are doubtful; see the notes after them.", "zero_of_the_shifts": "The blank only adds HfO₂ to HfO₂, which should shift nothing, yet its vacuum step lies 0.41 ± 0.05 V from that of the stack with no layer, for an unknown cause. So the zero of these shifts is unsure by about that much, and those from the blank were mostly more negative than the measured ones. This layer's mean shift is negative from the blank and positive from the stack with no layer, so the calculation doesn't show which way it moves a threshold.", "threshold_shift_of_all_cells_V": {"mean": -0.107, "standard_error": 0.078, "cells": 128, "mean_from_the_stack_with_no_layer": 0.303}, "r2SCAN": {"vacuum_step_hafnia_less_silica_eV": -1.839, "slab_gap_eV": 3.388, "highest_filled_state_shares": {"O": 0.94, "Si": 0.03, "Hf": 0.01, "Nb": 0.02, "Tm": 0.01}, "lowest_empty_state_shares": {"O": 0.31, "Si": 0.01, "Hf": 0.04, "Nb": 0.63, "Tm": 0.02}, "threshold_shift_V": 0.486, "largest_force_left_eV_per_angstrom": 0.101, "dopants": {"Nb": {"effective_coordination_number": 4.6, "oxygen_bond_angstrom": 1.92, "share_of_its_oxygens_on_Si": 0.29, "share_of_its_oxygens_on_Hf": 0.46}, "Tm": {"effective_coordination_number": 5.64, "oxygen_bond_angstrom": 2.238, "share_of_its_oxygens_on_Si": 0.45, "share_of_its_oxygens_on_Hf": 0.48}}, "Si_O_Si_bridges": 38, "oxygens_on_one_Si": 20, "O_O_bonds": 0}, "structure_from_the_learned_potentials": {"cell_angstrom": [10.5, 10.5, 31.0], "elements": "O O O O Si Si O Si Si Si Si O O Si O O O O Si O O O Si O O O Si Si O Si Si Si Si O O O O Si O O O Si O Si O O O O Si O O O O O O Si Si O Si O O O O O Si O O O O Si O O Hf O O O O O O O O O O O O O O Hf O Hf O Hf O O Hf O O O O O Hf Hf O Hf O O O O O Hf O Hf Hf Hf O Hf O Hf O Hf O O O O O O Hf Hf Hf O Hf O O O Hf Hf Hf O O O O Hf Hf O Nb O Tm O O O O Tm Tm O O O Tm O Nb O O O O Nb Nb O O Nb Nb O O Tm O Tm O O O O O O", "tags": "111001101011111101001001001001000101011101111011100000110100111010100101112111121122211222112212121121212222222112221212121211122212112121121112111111111111111111111111111111111111", "positions_angstrom": [[1.415, 5.33, 11.242], [5.518, 4.305, 13.548], [1.419, 2.847, 11.752], [1.158, 9.436, 7.318], [10.282, 9.322, 8.124], [5.215, 2.873, 17.376], [8.351, 3.049, 19.69], [3.871, 9.848, 6.632], [1.362, 4.262, 12.542], [7.702, 5.45, 6.583], [3.52, 0.374, 9.465], [7.528, 8.042, 12.74], [0.835, 7.012, 9.524], [9.685, 10.002, 18.196], [4.476, 10.327, 10.651], [8.211, 5.594, 13.147], [6.388, 6.367, 6.384], [7.05, 1.014, 10.881], [8.786, 3.986, 8.976], [4.925, 8.612, 6.462], [10.254, 4.545, 9.313], [4.45, 1.598, 8.953], [5.206, 7.167, 7.145], [9.236, 7.128, 11.104], [5.641, 7.363, 8.71], [8.546, 9.056, 5.544], [7.921, 6.644, 11.952], [4.771, 2.083, 7.44], [7.656, 3.997, 5.849], [1.035, 5.429, 9.656], [1.164, 9.407, 5.706], [3.706, 4.853, 8.04], [9.131, 0.048, 5.947], [4.859, 4.961, 9.224], [3.899, 6.18, 7.104], [8.157, 3.341, 10.308], [9.299, 10.493, 7.576], [8.39, 1.968, 11.198], [1.56, 10.097, 15.266], [4.621, 1.355, 17.439], [9.624, 7.906, 7.663], [0.064, 7.928, 10.629], [0.045, 4.596, 13.374], [3.951, 8.556, 14.865], [4.802, 1.911, 12.203], [0.422, 7.996, 5.298], [2.04, 0.897, 9.977], [6.788, 6.182, 10.874], [5.413, 6.341, 9.975], [3.931, 3.467, 7.208], [6.352, 2.299, 7.308], [4.395, 0.877, 6.397], [0.125, 0.099, 5.24], [2.744, 9.601, 5.447], [5.816, 10.081, 12.729], [1.011, 1.389, 11.181], [9.46, 7.758, 6.028], [1.067, 8.152, 11.887], [7.792, 2.586, 6.654], [8.871, 6.288, 5.807], [4.322, 9.975, 15.547], [8.357, 2.317, 12.74], [4.496, 3.664, 16.134], [8.246, 1.367, 5.665], [5.589, 0.639, 11.538], [8.867, 2.793, 7.865], [9.914, 1.391, 10.803], [2.251, 5.004, 8.739], [7.91, 5.144, 8.189], [6.426, 8.88, 13.547], [3.472, 9.816, 8.22], [10.326, 9.291, 9.753], [0.951, 2.097, 19.317], [8.204, 7.071, 15.478], [1.448, 9.492, 25.757], [2.293, 9.743, 22.108], [10.271, 3.538, 18.126], [2.455, 6.148, 22.011], [8.556, 6.096, 22.165], [6.691, 5.994, 25.76], [10.011, 6.249, 17.098], [0.837, 4.389, 15.718], [1.763, 7.742, 23.94], [9.506, 9.497, 25.707], [9.502, 6.001, 25.715], [2.561, 5.269, 17.341], [5.287, 7.915, 14.163], [5.543, 0.744, 25.328], [4.293, 4.252, 23.747], [8.135, 5.998, 24.238], [6.41, 10.151, 20.035], [0.696, 5.503, 18.475], [4.293, 0.745, 23.742], [7.019, 4.246, 23.944], [5.694, 5.477, 19.571], [7.018, 0.746, 23.944], [4.291, 6.972, 19.921], [4.249, 6.004, 25.705], [7.041, 7.382, 19.885], [3.868, 9.021, 18.199], [5.547, 4.246, 25.332], [3.543, 7.002, 17.766], [7.017, 7.746, 23.946], [5.722, 3.563, 22.071], [1.766, 0.744, 23.94], [9.545, 0.746, 23.754], [9.505, 2.496, 25.709], [6.692, 9.496, 25.76], [1.764, 4.248, 23.934], [2.881, 9.494, 24.224], [4.25, 9.497, 25.697], [0.195, 10.179, 22.106], [9.045, 7.636, 20.929], [0.3, 0.744, 25.335], [9.544, 4.248, 23.755], [5.543, 7.745, 25.332], [5.556, 1.789, 21.251], [0.301, 4.245, 25.336], [6.89, 4.705, 20.999], [0.298, 7.743, 25.338], [10.345, 0.92, 20.706], [1.447, 5.991, 25.758], [8.687, 9.525, 21.914], [1.448, 2.498, 25.751], [5.143, 3.813, 18.648], [1.854, 7.124, 19.125], [3.854, 0.692, 21.306], [2.884, 5.996, 24.227], [8.133, 9.496, 24.236], [4.25, 2.497, 25.696], [9.04, 4.257, 21.375], [6.692, 2.496, 25.756], [4.372, 4.518, 21.003], [3.274, 7.55, 15.898], [8.135, 2.496, 24.234], [2.316, 4.208, 21.395], [2.882, 2.497, 24.222], [1.942, 3.999, 19.487], [7.962, 2.633, 22.18], [9.546, 7.743, 23.754], [0.454, 8.344, 21.201], [9.839, 5.616, 15.02], [2.57, 7.86, 20.925], [4.292, 7.744, 23.744], [9.054, 8.691, 14.98], [2.807, 2.507, 14.65], [7.537, 3.708, 13.95], [7.574, 5.144, 18.264], [0.079, 7.58, 14.51], [2.681, 1.191, 19.801], [8.663, 0.711, 18.484], [2.829, 6.765, 12.314], [7.937, 7.255, 17.686], [6.842, 2.462, 17.177], [7.243, 9.574, 14.794], [9.275, 8.626, 19.023], [6.2, 0.271, 16.364], [5.52, 6.665, 17.82], [1.126, 9.505, 13.608], [2.986, 2.457, 22.163], [0.366, 3.434, 21.266], [8.586, 4.131, 15.805], [4.194, 9.252, 20.768], [2.403, 3.614, 16.169], [8.356, 3.56, 17.82], [2.708, 4.813, 13.265], [9.848, 5.843, 20.005], [4.611, 2.798, 13.902], [5.598, 8.711, 19.311], [9.729, 9.809, 13.589], [6.587, 9.071, 17.645], [2.766, 0.13, 17.165], [9.385, 9.424, 16.647], [7.927, 1.032, 20.557], [4.277, 6.89, 10.952], [1.397, 0.411, 12.428], [6.02, 1.916, 14.695], [1.979, 2.251, 17.351], [0.707, 0.1, 18.239], [2.927, 8.546, 13.578]]}, "structure_after_r2SCAN": {"cell_angstrom": [10.5, 10.5, 31.0], "elements": "O O O O Si Si O Si Si Si Si O O Si O O O O Si O O O Si O O O Si Si O Si Si Si Si O O O O Si O O O Si O Si O O O O Si O O O O O O Si Si O Si O O O O O Si O O O O Si O O Hf O O O O O O O O O O O O O O Hf O Hf O Hf O O Hf O O O O O Hf Hf O Hf O O O O O Hf O Hf Hf Hf O Hf O Hf O Hf O O O O O O Hf Hf Hf O Hf O O O Hf Hf Hf O O O O Hf Hf O Nb O Tm O O O O Tm Tm O O O Tm O Nb O O O O Nb Nb O O Nb Nb O O Tm O Tm O O O O O O", "tags": "111001101011111101001001001001000101011101111011100000110100111010100101112111121122211222112212121121212222222112221212121211122212112121121112111111111111111111111111111111111111", "positions_angstrom": [[1.42, 5.32, 11.228], [5.52, 4.246, 13.499], [1.394, 2.818, 11.632], [1.158, 9.436, 7.318], [10.282, 9.322, 8.124], [5.199, 2.791, 17.296], [8.362, 2.956, 19.587], [3.871, 9.848, 6.632], [1.367, 4.192, 12.473], [7.702, 5.45, 6.583], [3.513, 0.373, 9.447], [7.561, 7.954, 12.724], [0.847, 7.005, 9.494], [9.642, 9.907, 18.093], [4.454, 10.287, 10.622], [8.227, 5.487, 13.068], [6.388, 6.367, 6.384], [7.033, 0.982, 10.768], [8.786, 3.986, 8.976], [4.925, 8.612, 6.462], [10.255, 4.535, 9.314], [4.45, 1.598, 8.953], [5.206, 7.167, 7.145], [9.259, 7.072, 11.074], [5.641, 7.363, 8.71], [8.546, 9.056, 5.544], [7.947, 6.57, 11.904], [4.771, 2.083, 7.44], [7.656, 3.997, 5.849], [1.033, 5.426, 9.644], [1.164, 9.407, 5.706], [3.706, 4.853, 8.04], [9.131, 0.048, 5.947], [4.866, 4.948, 9.213], [3.899, 6.18, 7.104], [8.15, 3.335, 10.304], [9.299, 10.493, 7.576], [8.373, 1.914, 11.119], [1.528, 10.036, 15.206], [4.618, 1.27, 17.369], [9.624, 7.906, 7.663], [0.07, 7.901, 10.605], [0.063, 4.519, 13.325], [3.951, 8.51, 14.78], [4.81, 1.862, 12.138], [0.422, 7.996, 5.298], [2.018, 0.868, 9.915], [6.809, 6.137, 10.828], [5.426, 6.321, 9.956], [3.931, 3.467, 7.208], [6.352, 2.299, 7.308], [4.395, 0.877, 6.397], [0.125, 0.099, 5.24], [2.744, 9.601, 5.447], [5.875, 10.023, 12.632], [0.977, 1.355, 11.094], [9.46, 7.758, 6.028], [1.08, 8.111, 11.861], [7.792, 2.586, 6.654], [8.871, 6.288, 5.807], [4.331, 9.909, 15.486], [8.358, 2.184, 12.68], [4.48, 3.578, 16.054], [8.246, 1.367, 5.665], [5.596, 0.596, 11.465], [8.867, 2.793, 7.865], [9.89, 1.356, 10.696], [2.251, 5.004, 8.739], [7.91, 5.144, 8.189], [6.429, 8.813, 13.468], [3.472, 9.816, 8.22], [10.322, 9.274, 9.754], [0.885, 2.026, 19.224], [8.182, 6.971, 15.381], [1.406, 9.402, 25.658], [2.26, 9.657, 22.021], [10.258, 3.459, 18.023], [2.412, 6.055, 21.913], [8.505, 6.001, 22.069], [6.648, 5.904, 25.661], [9.992, 6.172, 17.023], [0.839, 4.33, 15.657], [1.72, 7.652, 23.841], [9.464, 9.407, 25.608], [9.46, 5.911, 25.616], [2.562, 5.181, 17.266], [5.267, 7.852, 14.055], [5.501, 0.654, 25.23], [4.251, 4.161, 23.648], [8.093, 5.907, 24.139], [6.422, 9.994, 20.006], [0.694, 5.422, 18.382], [4.251, 0.654, 23.643], [6.976, 4.156, 23.845], [5.675, 5.393, 19.495], [6.975, 0.655, 23.845], [4.269, 6.885, 19.842], [4.207, 5.914, 25.606], [7.026, 7.264, 19.793], [3.844, 8.934, 18.109], [5.505, 4.156, 25.233], [3.529, 6.922, 17.657], [6.975, 7.656, 23.848], [5.683, 3.45, 21.961], [1.724, 0.654, 23.841], [9.503, 0.656, 23.655], [9.462, 2.405, 25.61], [6.65, 9.406, 25.661], [1.721, 4.158, 23.835], [2.839, 9.403, 24.125], [4.208, 9.407, 25.598], [0.155, 10.075, 22.006], [9.012, 7.535, 20.833], [0.258, 0.654, 25.236], [9.502, 4.158, 23.656], [5.5, 7.655, 25.234], [5.521, 1.685, 21.128], [0.259, 4.154, 25.237], [6.864, 4.582, 20.904], [0.256, 7.653, 25.239], [10.29, 0.804, 20.608], [1.405, 5.9, 25.659], [8.656, 9.43, 21.833], [1.405, 2.408, 25.652], [5.124, 3.728, 18.567], [1.838, 7.043, 19.029], [3.799, 0.607, 21.198], [2.841, 5.905, 24.128], [8.091, 9.406, 24.137], [4.208, 2.406, 25.597], [9.011, 4.174, 21.262], [6.649, 2.405, 25.657], [4.345, 4.428, 20.912], [3.274, 7.47, 15.786], [8.093, 2.405, 24.136], [2.292, 4.123, 21.293], [2.84, 2.407, 24.123], [1.913, 3.915, 19.4], [7.927, 2.538, 22.082], [9.503, 7.652, 23.655], [0.427, 8.256, 21.101], [9.844, 5.538, 14.95], [2.54, 7.775, 20.823], [4.25, 7.654, 23.645], [9.038, 8.583, 14.87], [2.796, 2.393, 14.592], [7.528, 3.591, 13.882], [7.551, 5.063, 18.174], [0.081, 7.49, 14.449], [2.615, 1.107, 19.72], [8.609, 0.613, 18.369], [2.854, 6.705, 12.32], [7.908, 7.178, 17.581], [6.825, 2.393, 17.079], [7.222, 9.486, 14.737], [9.238, 8.543, 18.937], [6.228, 0.212, 16.288], [5.498, 6.585, 17.739], [1.112, 9.482, 13.527], [2.956, 2.373, 22.07], [0.336, 3.309, 21.149], [8.589, 4.046, 15.736], [4.14, 9.181, 20.652], [2.388, 3.514, 16.092], [8.341, 3.492, 17.718], [2.742, 4.672, 13.197], [9.836, 5.754, 19.925], [4.587, 2.745, 13.83], [5.566, 8.611, 19.23], [9.703, 9.703, 13.486], [6.55, 8.987, 17.58], [2.747, 0.063, 17.074], [9.337, 9.308, 16.555], [7.901, 0.941, 20.468], [4.305, 6.854, 10.96], [1.349, 0.401, 12.366], [6.002, 1.846, 14.61], [1.955, 2.168, 17.288], [0.657, 0.009, 18.138], [2.927, 8.562, 13.502]]}, "notes_on_the_results": {"known_limit": "Where our DFT code holds a lanthanide's 4f shell in the core, it uses pslibrary's PAW files with an added f projector. That projector was set by agreement with VASP, so a repeat in VASP isn't wholly independent. "}, "run_times": ["melt and quench of 2 cells with the learned potential PET-MAD, 64 runs (180 atoms): 2,581 to 5,042 s each on 4 vCPUs (AMD EPYC, Intel Xeon).", "r²SCAN relaxation in our DFT code, 128 runs (180 atoms): 157 to 736 s each on 16 vCPUs (AMD EPYC, Intel Xeon).", "HSE06 single point in our DFT code, 4 runs (180 atoms): 952 to 1,019 s each on 16 vCPUs (AMD EPYC)."]}